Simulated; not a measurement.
{"formula": "Ag2HgGeTe2Se2", "space_group": "Fmm2", "property": "surface energy and work function", "of": {"face": "(0 1 0)", "termination": "half a plane of Ag, with Te at 0.17 Å beneath it as cut"}, "method": {"name": "r²SCAN+rVV10 on a slab", "program": "dft"}, "notes": ["The cut leaves half of one plane on each side, and a face that ends in a whole plane can have very different values.", "The cut breaks 3.8 Ag–Se (2.61 Å), 3.8 Ag–Te (2.75 Å) and 3.8 Hg–Te (2.80 Å) bonds per nm², for the two new faces together.", "The slab is bare and stoichiometric. A learned potential (PET-OMat) chose its cut and starting positions, from which r²SCAN+rVV10 relaxed it.", "The values leave out spin–orbit coupling.", "The remaining notes are on the crystal's structure and ground state.", "r²SCAN+rVV10 puts Cu's and Ag's filled d levels too high, so such a compound's gap is typically 0.6 to 1.1 eV too narrow, and can close."], "caution": "Some of these results are doubtful; see the notes after them.", "structure": {"cell": {"a": 8.563, "b": 8.821, "c": 12.223}, "sites": [["Ag", "8b", 0.25, 0.25, 0], ["Hg", "4a", 0, 0, 0.2383], ["Ge", "4a", 0, 0, 0.7266], ["Te", "8c", 0, 0.2303, 0.8589], ["Se", "8d", 0.228, 0, 0.6128]], "relaxed_in": "r²SCAN+rVV10", "starting_structure": "a calculated one from the Open Quantum Materials Database", "slab": {"atoms": 24, "thickness_A": 13.2, "surface_cell": {"a": 7.46, "b": 7.46, "gamma": 110.0}}}, "values": {"surface_energy_J_per_m2": null, "work_function_eV": null}, "ground_state": {"method": "r²SCAN+rVV10", "program": "dft", "energy_above_hull_meV_per_atom": 43, "magnetic_order": "none"}, "notes_on_the_results": {"notes": ["More than 3.5 Å below the face, neighbouring atoms move 0.5 Å against each other as the slab relaxes, so it may no longer be a piece of this crystal. So its figures are unreliable, and none is given as a value."], "on_the_method": {"known_error": "None applies, since it gives no value."}}, "run_times": {"this_property": ["The learned potential PET-OMat, first guess at the structure, which DFT may not use (8 atoms): 8 s on 4 vCPUs (Intel Xeon).", "The learned potential PET-OMat, screening and relaxations of candidate slabs, 3 runs (at most 112 atoms): from 51 s (1 face) to 3.8 min (13 faces) on 16 vCPUs, summing to 5.5 min.", "r²SCAN+rVV10 relaxation in a fixed cell, 4 runs (cell with vacuum): from 76 s (24 atoms, 25 k-points, 7 steps) to 7.9 min (48 atoms, 20 k-points, 10 steps) on 16 vCPUs (AMD EPYC), summing to 13 min.", "r²SCAN+rVV10 single point, 7 runs: from 38 s (8 atoms, 960 k-points) to 4.9 min (48 atoms, 40 k-points, cell with vacuum) on 16 vCPUs (AMD EPYC), summing to 15 min.", "Together these used 9.0 vCPU-hours.", "These runs were for 4 cuts of its faces together."]}}